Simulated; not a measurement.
{"formula": "Fe2RhAu", "space_group": "I4/mmm", "property": "relaxed structure and formation energy", "method": {"name": "r²SCAN", "program": "our DFT code", "known_error": "On magnetic metals in our tests, it missed measured formation enthalpies by 0.08 eV per atom and volumes by 2% on average. Its competing phases and elements may have used any of our builds. Put on one zero, their energies agreed within 0.13 meV per atom in nine of ten, but about one magnetic run in fifty ended in another state."}, "notes": ["A learned potential took the relaxation's first steps, and DFT finished it. No distortion of lower symmetry was looked for, except any that an order of spins or orbitals brings, so the crystal may be unstable against one.", "The values with spin–orbit coupling rest on a further run, with no atom moved and the spins started along c. All the others leave it out. In our tests on six compounds, our DFT code and VASP differed by 0.01 eV per atom on average in the coupling's effect on the formation energy.", "The hull is built from a list of measured and predicted phases of these elements, in the same method. Most of those were relaxed by a learned potential and then loosely by DFT, which in a few left the potential's cell as it was.", "In our tests the cohesive energies of 22 transition metals missed by 0.4 eV per atom on average, and a compound carries its elements' errors in proportion.", "The states at the Fermi level are averaged over about 0.1 eV.", "The formation energy is relative to ferromagnetic bcc Fe, fcc Rh and fcc Au.", "Our list of phases has no other structure of this formula, so none was compared.", "r²SCAN puts the magnetic metals Cr, Fe and Co too low in energy beside many of their compounds, so one that has been made can seem unstable, most of all where that element is among its competing phases. In our tests, the formation energies of CoSb, Co₂P, Zr₂Co, HfCo₂, FeGe, FeSi and Cr₃Si lay about 0.1 to 0.2 eV per atom above measured ones, but those of Pt's alloys with Cr or Fe (CrPt₃, FePt, FePt₃ and Fe₃Pt) lay about as far below.", "The magnetic orders were compared without spin–orbit coupling, which is strong on Rh, and can change which is lowest.", "r²SCAN can give a metal moments that are too large, or that the real one lacks, and can choose the wrong order."], "structure": {"cell": {"a": 3.884, "c": 7.434}, "sites": [["Fe", "4d", 0, 0.5, 0.25], ["Rh", "2a", 0, 0, 0], ["Au", "2b", 0, 0, 0.5]], "relaxed_in": "r²SCAN", "before_relaxation": {"source": "a calculated one from the Alexandria database", "space_group": "I4/mmm", "cell": {"a": 3.897, "c": 7.493}, "sites": [["Fe", "4d", 0, 0.5, 0.25], ["Rh", "2a", 0, 0, 0], ["Au", "2b", 0, 0, 0.5]]}}, "values": {"formation_energy_eV_per_atom": -0.053, "energy_above_hull_meV_per_atom": 94, "cohesive_energy_eV_per_atom": 4.6, "band_gap_eV": 0.0, "states_at_fermi_level_per_eV_per_atom": 0.58, "unenhanced_sommerfeld_coefficient_mJ_per_K2_per_mol_of_atoms": 1.36, "density_g_per_cm3": 12.19, "volume_Å3_per_atom": 14.02, "magnetic_order": "ferromagnetic", "kind_of_order_is_decided_in_this_method": true, "net_moment_μB_per_formula_unit": 7.17, "formation_energy_with_spin_orbit_eV_per_atom": -0.072, "band_gap_with_spin_orbit_eV": 0.0, "states_at_fermi_level_with_spin_orbit_per_eV_per_atom": 0.6, "dimensions_of_bonding": 3, "is_polar": false, "nearest_neighbours_Å": {"Fe–Au": 2.69, "Fe–Rh": 2.69}, "neighbours": {"Fe": "4 Rh at 2.69 Å, 4 Au at 2.69 Å and 4 Fe at 2.75 Å [cuboctahedron]", "Rh": "8 Fe at 2.69 Å and 4 Au at 2.75 Å [cuboctahedron]", "Au": "8 Fe at 2.69 Å and 4 Rh at 2.75 Å [cuboctahedron]"}, "shortest_distances_of_other_pairs_Å": {"Rh–Rh": 3.88, "Au–Au": 3.88}, "lowest_mixture_of_other_formulas": [{"formula": "Fe5Rh3", "space_group": "Cmmm", "share_of_atoms": 0.5, "formation_energy_eV_per_atom": -0.212, "structure_is_from": "Alexandria"}, {"formula": "Fe3Rh", "space_group": "P4/mmm", "share_of_atoms": 0.25, "formation_energy_eV_per_atom": -0.165, "structure_is_from": "Alexandria"}, {"formula": "Au", "share_of_atoms": 0.25}], "energy_above_that_mixture_meV_per_atom": 94}, "run_times": {"relaxation_and_ground_state": ["The learned potential PET-OMat, first guess at the structure, which DFT may not use (4 atoms): 9 s on 4 vCPUs (AMD EPYC).", "Our DFT code, r²SCAN single point, 12 runs: from 6 s (4 atoms, 147 k-points, spin-polarised) to 37 s (16 atoms, 200 k-points, spin-polarised, light settings) on 4 vCPUs (AMD EPYC), summing to 3.2 min.", "Our DFT code, r²SCAN single point, 2 runs (8 atoms, 500 k-points, spin-polarised, light settings): 13 s each on 16 vCPUs (AMD EPYC).", "Our DFT code, r²SCAN relaxation (4 atoms, 800 k-points, spin-polarised, 5 steps): 14 s on 4 vCPUs (AMD EPYC).", "Our DFT code, r²SCAN relaxation, 2 runs (spin-polarised): 12 s (8 atoms, 384 k-points, 5 steps) and 19 s (4 atoms, 3,888 k-points, 6 steps) on 16 vCPUs (AMD EPYC).", "Our DFT code, r²SCAN single point (8 atoms, 400 k-points, spin-polarised, light settings): 35 s on 4 vCPUs (AMD EPYC).", "Our DFT code, r²SCAN relaxation (8 atoms, 384 k-points, spin-polarised, 7 steps): 40 s on 16 vCPUs (AMD EPYC).", "Our DFT code, r²SCAN single point with band energies (4 atoms, 3,888 k-points, bands at 301 k-points, spin-polarised): 14 s on 16 vCPUs (AMD EPYC).", "Our DFT code, r²SCAN single point with density of states (4 atoms, 15×15×15 k-mesh, spin-polarised): 14 s on 16 vCPUs (AMD EPYC).", "Our DFT code, r²SCAN+SOC single point with density of states (4 atoms, 15×15×15 k-mesh): 24 s on 16 vCPUs (AMD EPYC).", "Together these used 56 vCPU-minutes."]}}